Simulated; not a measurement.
{"formula": "La3Al4Si2", "space_group": "C2/m", "property": "electric field gradients and quadrupole couplings", "method": {"name": "r²SCAN", "program": "dft", "known_error": "In our tests on 74 crystals, 83 quadrupole couplings of various elements lay typically 10% from the measured ones, and within 25% four times in five, though small ones can be far off."}, "notes": ["The gradients are for atoms at rest. Vzz is the tensor's principal value of largest size. A coupling is the size of eQVzz/h, for the isotope's tabulated quadrupole moment Q (Stone, IAEA, INDC(NDS)-0833, 2021). A site's number counts its element's sites in the structure's order."], "caution": "Some of these results are doubtful; see the notes after them.", "structure": {"cell": {"a": 11.644, "b": 4.304, "c": 8.703, "beta": 98.92}, "sites": [["La", "2a", 0, 0, 0], ["La", "4i", 0.3324, 0, 0.3359], ["Al", "4i", 0.0522, 0, 0.3826], ["Al", "4i", 0.2757, 0, 0.9386], ["Si", "4i", 0.3879, 0, 0.721]], "relaxed_in": "r²SCAN", "starting_structure": "a calculated one from the Alexandria database"}, "values": {"sites": {"La1": {"Vzz_1e21_V_per_m2": -4.45, "asymmetry": 0.7, "isotope": "139La", "quadrupole_coupling_size_MHz": 22.2, "highest_NQR_line_MHz": 4.51}, "La2": {"Vzz_1e21_V_per_m2": 4.1, "asymmetry": 0.5, "isotope": "139La", "quadrupole_coupling_size_MHz": 20.4, "highest_NQR_line_MHz": 4.26}, "Al1": {"Vzz_1e21_V_per_m2": 0.6, "asymmetry": 0.46, "Vzz_axis": "along b", "isotope": "27Al", "quadrupole_coupling_size_MHz": 2.14, "highest_NQR_line_MHz": 0.617}, "Al2": {"Vzz_1e21_V_per_m2": -0.76, "asymmetry": 0.48, "Vzz_axis": "along b", "isotope": "27Al", "quadrupole_coupling_size_MHz": 2.71, "highest_NQR_line_MHz": 0.78}, "Si": {"Vzz_1e21_V_per_m2": -0.83, "asymmetry": 0.21}}}, "ground_state": {"method": "r²SCAN", "program": "dft", "energy_above_hull_meV_per_atom": 10, "magnetic_order": "none"}, "notes_on_the_results": {"notes": ["By Löwdin's projections, Al1's p orbital along the axis of Vzz holds 0.68 electrons, and the two across it 0.80 each on average; Al2's p orbital along the axis of Vzz holds 0.78 electrons, and the two across it 0.78 each on average. These counts move charge from anions to cations, so they compare only between sites with like neighbours, and to about 0.03 electron. In our tests an imbalance of under 0.2 electron followed the gradient poorly.", "At La1, La2 and Si, a coarser mesh of k-points may change the gradient by up to a quarter, or by 0.04 × 10²¹ V/m² where it is small."]}, "run_times": {"this_property": ["r²SCAN single point with electric field gradients, 2 runs (9 atoms): 15 s (960 k-points) and 21 s (1,920 k-points) on 16 vCPUs (AMD EPYC).", "r²SCAN single point (9 atoms, 450 k-points): 10 s on 16 vCPUs (AMD EPYC).", "Together these used 12 vCPU-minutes."]}}